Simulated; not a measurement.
{"formula": "Sb2Se", "space_group": "C2/m", "property": "band gap", "method": {"name": "HSE06, without phonons or spin–orbit coupling, but for the values that name the coupling", "program": "dft", "known_error": "In our tests HSE06 closed several narrow gaps, of up to 0.3 eV, and an optical one of 0.75 eV. A zero can also be false where the real crystal has a lower symmetry."}, "notes": ["The calculation keeps the crystal's symmetry, so it could miss a gap that needs orbitals or charges to order, or atoms to pair."], "caution": "The crystal's structure or ground state is in some doubt; see the notes after the results.", "structure": {"cell": {"a": 13.522, "b": 4.201, "c": 6.1, "beta": 97.49}, "sites": [["Sb", "2a", 0, 0, 0], ["Sb", "2c", 0, 0, 0.5], ["Sb", "4i", 0.3346, 0, 0.0046], ["Se", "4i", 0.3526, 0, 0.4387]], "relaxed_in": "r²SCAN+rVV10", "starting_structure": "a calculated one from the Alexandria database"}, "values": {"band_gap_eV": 0.0, "band_gap_with_spin_orbit_eV": 0.0}, "ground_state": {"method": "r²SCAN+rVV10", "program": "dft", "energy_above_hull_meV_per_atom": 76, "band_gap_eV": 0.0, "band_gap_with_spin_orbit_eV": 0.0, "magnetic_order": "none"}, "notes_on_the_results": {"notes": ["When HSE06 is made self-consistent with spin–orbit coupling, there is still no gap.", "The remaining notes are on the crystal's structure and ground state.", "Another structure of this formula, one built by analogy with a form of Sb₂Te, in space group P-3m1, whose strongest bonds, judged by their lengths, form layers, lies 54 meV per atom below the crystal."]}, "run_times": {"this_property": ["HSE06 single point with band energies (6 atoms, 100 k-points, bands at 12 k-points): 22 s on 16 vCPUs (AMD EPYC).", "r²SCAN+SOC single point with band energies (6 atoms, 160 k-points, with a search for the band edges over many further k-points): 12 s on 16 vCPUs (AMD EPYC).", "HSE06+SOC single point with band energies (6 atoms, 100 k-points, bands at 4 k-points): 2.1 min on 16 vCPUs (AMD EPYC).", "r²SCAN single point, 2 runs (6 atoms): 5 s (72 k-points) and 24 s (576 k-points) on 4 vCPUs (AMD EPYC).", "r²SCAN single point with band energies (6 atoms, 288 k-points, bands at 348 k-points): 11 s on 16 vCPUs (AMD EPYC).", "Together these used 47 vCPU-minutes."]}}